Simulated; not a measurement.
{"subject": "In₂O₃ with La on 6.25% of the In sites (1.9×10²¹ cm⁻³)", "series": ["Dopants on 6.25% of the In sites of In₂O₃ (1.9×10²¹ cm⁻³)", "La on In in In₂O₃"], "host": {"name": "In₂O₃", "space_group": "Ia-3", "conventional_vectors_ang": {"a": [0.0, 0.0, -10.157], "b": [0.0, 10.157, 0.0], "c": [10.157, 0.0, 0.0]}, "about": "Its lattice was relaxed beforehand in our DFT code, with r²SCAN.", "conduction_edge_at": "Γ", "valence_edge_at": "0.19 of the way from Γ to H"}, "cell": {"about": "One neutral dopant in a periodic cell with the undoped lattice, so the dopants form an ordered array, all of them substitutional, with no pairs, clusters or compensating defects. It doesn't show whether so much can be dissolved, or how much of it would be active in a real sample. In particular, one neutral dopant can't form a negative DX centre by taking another's electron.", "formula": "In15O24La", "nearest_dopants_apart_ang": 8.8, "vectors_ang": [[-5.078, 5.078, 5.078], [5.078, -5.078, 5.078], [5.078, 5.078, -5.078]]}, "structure": {"method": "r²SCAN in VASP 6.6.1 (our patched build), on a k-mesh of 3×3×3, through Γ, with our own optimiser. PBEsol first relaxed 12 starts with no symmetry in a cell of 80 atoms: the dopant on each of the 2 distinct sites, and on the best one or two, with its neighbours moved out or in, with a bond broken in either of two ways, and shaken. r²SCAN then relaxed the lowest few there, each with the symmetry that it nearly had, and the best once more with no symmetry and a bond stretched. The lowest, and up to three others that might be lower at this concentration, were then relaxed in this cell. A form with less symmetry is taken only if it's lower by about 0.03 eV. In r²SCAN, a dopant whose valence differs from the replaced atom's began with a moment, and unless one is given lost it, or was lower without it. A hybrid's own relaxation, which wasn't run, might trap a carrier that this leaves free.", "site": "In 24d, beside 6 O", "point_group": "2", "keeps_the_site's_symmetry": true, "dopant's_move_ang": 0.03, "bonds_ang": ["O 2.291", "O 2.291", "O 2.373", "O 2.373", "O 2.420", "O 2.420"], "the_replaced_atom's_bonds_ang": ["O 2.135", "O 2.135", "O 2.205", "O 2.205", "O 2.228", "O 2.228"], "atoms_near_the_dopant_ang": ["La 0.000 0.000 0.000", "O -1.632 -1.060 -1.209", "O -1.632 1.060 1.209", "O 0.915 -1.412 1.673", "O 0.915 1.412 -1.673", "O 1.317 -1.563 -1.296", "O 1.317 1.563 1.296", "In 2.262 0.012 2.564", "In 2.262 -0.012 -2.563", "In -0.343 2.229 2.579", "In -0.343 -2.229 -2.579", "In 2.257 2.566 -0.365", "In 2.257 -2.566 0.365", "O 3.568 0.964 -1.106", "O 3.568 -0.964 1.106", "In -0.300 2.902 -2.565", "In -0.300 -2.902 2.565", "In -2.895 2.571 0.337", "In -2.895 -2.571 -0.337", "In -2.906 -0.037 -2.581", "In -2.906 0.037 2.581", "O -1.418 -1.326 3.468", "O -1.418 1.326 -3.468", "O 0.887 -0.959 -3.967", "O 0.887 0.959 3.967"], "other_forms": [{"energy_over_it_eV": 0.03, "site": "In 8b, beside 6 O", "point_group": "-3", "keeps_the_site's_symmetry": true, "dopant's_move_ang": 0.0, "bonds_ang": ["O 2.374", "O 2.374", "O 2.374", "O 2.374", "O 2.374", "O 2.374"]}], "notes": ["Another site or form lies close, and the other methods might prefer it."]}, "lattice_strain": {"method": "r²SCAN in VASP 6.6.1 (our patched build): the doped cell's stress, less the undoped cell's and corrected for the plane waves' cutoff and the forces left on its atoms, over the host's stiffness. This is the strain that would free the cell, to first order, averaged over the dopant's orientations. It includes the free carriers' own effect. The bands below are at the undoped lattice, and the gap's further change is the undoped host's under this strain, in r²SCAN.", "known_error": "Against measured lattices, for 17 dopants in Si, Ge, diamond, GaAs, GaSb and two oxides, the median error in the strain over the dopants' density was 0.25 Å³, or 9%, with every sign right, which passed our check. In those oxides, Nb's in SrTiO₃ was 1% too large, and Sn's in In₂O₃ 37% too small. It has no layered host.", "mean_linear_strain_percent": 0.769, "linear_strain_over_the_dopants'_density_ang3": 4.03, "gap's_further_change_eV": -0.131}, "bands": {"method": "Each method is a self-consistent run in VASP 6.6.1 (our patched build) on the structure above, with a Gaussian smearing of 0.08 eV and no spin–orbit coupling. Our own script unfolds its orbitals by projecting them on the host's Bloch states. A doped cell's band edge is where most of the weight of the host's edge state has gone, so the dopant's own states may lie in the gap beyond it. Where the dopant splits degenerate states, an edge or valley is the mean of those that fold onto one k-point of the cell. Changes are from the same cell with no dopant, and an edge's own shift is against the mean potential at the cores of the host's atoms beyond the dopant's neighbours. A share on an atom is that of the weight within all the atoms' spheres. Carriers count as free where over half of their orbital (or 35%, if that gives a whole number of them) lies on the host's few states nearest the edge, or nearly all on its nearest dozen, and the edge itself holds some. Two filled orbitals that share one such state evenly count as one. The plane waves reach 430 eV, with the PAW files In_d_GW, La_GW and O_GW.", "known_error": "For 11 isovalent dopants in tetrahedral hosts and In₂O₃, HSE06's change of gap, with the lattice free, always had the measured sign, and a median error of 0.02 eV, or 18% (15 to 34% in the meta-GGAs). It missed our check on the differences between one host's dopants. In our tests on F in ZnO and Al in Si, a cutoff of 620 eV with finer grids moved the meta-GGAs' change of gap, Fermi level and mass by at most 1%. For Al in 54 atoms of Si, a finer k-mesh moved HSE06's by 3%, 1% and under 1%. The array's shape matters. For 147 dopants in two shapes of cell, scaled to one concentration, r²SCAN's change of gap differed by a median of 0.012 eV (28% of it), and for one in ten by over 0.04 eV, or more than its own size. ", "HSE06, a screened hybrid": {"k_mesh": "2×2×2, shifted off Γ", "spin": "It was run without spin.", "outcome": "It gives no free carriers.", "undoped_gap_eV": 2.587, "gap_change_eV": 0.289, "conduction_edge": {"shift_eV": 0.234, "weight_kept_percent": 90, "on_the_dopant_percent": 0.7}, "valence_edge": {"shift_eV": -0.054, "weight_kept_percent": 94, "on_the_dopant_percent": 1.2, "split_between": [{"shift_eV": -0.158, "weight_percent": 13}, {"shift_eV": -0.09, "weight_percent": 19}, {"shift_eV": -0.01, "weight_percent": 60}]}, "gap_between_the_cell's_filled_and_empty_bands_at_the_k_points_run_eV": 2.832, "conduction_band_at_the_level_that_one_electron_for_each_dopant_would_reach": {"slope_over_the_undoped_band's": 1.0, "with_only_the_seven_nearest_put_down_to_the_array": 1.0, "with_the_array's_own_slowing": 0.97, "weight_kept_percent": 92, "on_the_dopant_percent": 0.7, "mostly_in_its_shell": "s", "on_the_replaced_atom_when_undoped_percent": 3.2}}, "r²SCAN, a meta-GGA": {"k_mesh": "5×5×5, through Γ", "spin": "It was run without spin.", "outcome": "It gives no free carriers.", "undoped_gap_eV": 1.647, "gap_change_eV": 0.293, "conduction_edge": {"shift_eV": 0.24, "weight_kept_percent": 88, "on_the_dopant_percent": 0.7}, "valence_edge": {"shift_eV": -0.053, "weight_kept_percent": 94, "on_the_dopant_percent": 2.0, "split_between": [{"shift_eV": -0.142, "weight_percent": 19}, {"shift_eV": -0.058, "weight_percent": 36}, {"shift_eV": 0.009, "weight_percent": 38}]}, "gap_between_the_cell's_filled_and_empty_bands_at_the_k_points_run_eV": 1.875, "conduction_band_at_the_level_that_one_electron_for_each_dopant_would_reach": {"slope_over_the_undoped_band's": 1.0, "with_only_the_seven_nearest_put_down_to_the_array": 1.0, "with_the_array's_own_slowing": 0.97, "weight_kept_percent": 92, "on_the_dopant_percent": 0.9, "mostly_in_its_shell": "f", "on_the_replaced_atom_when_undoped_percent": 3.4}, "notes": ["The cell's own gap is narrower than that between these edges, since other states lie between them."]}, "TASK, a meta-GGA made for band gaps": {"k_mesh": "5×5×5, through Γ", "spin": "It was run without spin.", "outcome": "It gives no free carriers.", "undoped_gap_eV": 2.665, "gap_change_eV": 0.295, "conduction_edge": {"shift_eV": 0.24, "weight_kept_percent": 90, "on_the_dopant_percent": 0.7}, "valence_edge": {"shift_eV": -0.054, "weight_kept_percent": 94, "on_the_dopant_percent": 2.1, "split_between": [{"shift_eV": -0.141, "weight_percent": 19}, {"shift_eV": -0.059, "weight_percent": 39}, {"shift_eV": 0.015, "weight_percent": 34}]}, "gap_between_the_cell's_filled_and_empty_bands_at_the_k_points_run_eV": 2.886, "conduction_band_at_the_level_that_one_electron_for_each_dopant_would_reach": {"slope_over_the_undoped_band's": 1.0, "with_only_the_seven_nearest_put_down_to_the_array": 1.0, "with_the_array's_own_slowing": 0.96, "weight_kept_percent": 92, "on_the_dopant_percent": 0.9, "mostly_in_its_shell": "f", "on_the_replaced_atom_when_undoped_percent": 3.3}, "notes": ["The cell's own gap is narrower than that between these edges, since other states lie between them."]}, "LAK, a meta-GGA made for gaps and bonding": {"k_mesh": "5×5×5, through Γ", "spin": "It was run without spin.", "outcome": "It gives no free carriers.", "undoped_gap_eV": 1.915, "gap_change_eV": 0.29, "conduction_edge": {"shift_eV": 0.234, "weight_kept_percent": 89, "on_the_dopant_percent": 0.7}, "valence_edge": {"shift_eV": -0.056, "weight_kept_percent": 94, "on_the_dopant_percent": 2.1, "split_between": [{"shift_eV": -0.142, "weight_percent": 20}, {"shift_eV": -0.055, "weight_percent": 40}, {"shift_eV": 0.011, "weight_percent": 32}]}, "gap_between_the_cell's_filled_and_empty_bands_at_the_k_points_run_eV": 2.133, "conduction_band_at_the_level_that_one_electron_for_each_dopant_would_reach": {"slope_over_the_undoped_band's": 1.0, "with_only_the_seven_nearest_put_down_to_the_array": 1.0, "with_the_array's_own_slowing": 0.97, "weight_kept_percent": 92, "on_the_dopant_percent": 0.9, "mostly_in_its_shell": "f", "on_the_replaced_atom_when_undoped_percent": 3.4}, "notes": ["The cell's own gap is narrower than that between these edges, since other states lie between them."]}, "agreement": "The methods agree on the number of free carriers. At the undoped lattice the gap widens in HSE06, r²SCAN, TASK and LAK."}, "run_times": ["PBEsol relaxation of a doped cell in VASP, 12 runs (80 atoms): 524 to 1,444 s each on 8 vCPUs (AMD EPYC).", "r²SCAN relaxation of a doped cell in VASP, 3 runs (80 atoms): 1,215 to 5,529 s each on 32 vCPUs (AMD EPYC).", "r²SCAN relaxation of a doped cell in VASP, 2 runs (40 atoms): 642 to 1,064 s each on 16 vCPUs (Intel Xeon).", "r²SCAN stress of the doped cell in VASP (40 atoms): 1,501 s on 32 vCPUs (Intel Xeon).", "r²SCAN stress of the undoped cell in VASP (40 atoms): 1,062 s on 16 vCPUs (AMD EPYC).", "r²SCAN bands of the doped cell in VASP (40 atoms): 1,821 s on 32 vCPUs (AMD EPYC).", "r²SCAN bands of the undoped cell in VASP (40 atoms): 1,130 s on 16 vCPUs (AMD EPYC).", "TASK bands of the doped cell in VASP (40 atoms): 1,524 s on 32 vCPUs (Intel Xeon).", "TASK bands of the undoped cell in VASP (40 atoms): 788 s on 16 vCPUs (AMD EPYC).", "LAK bands of the doped cell in VASP (40 atoms): 1,312 s on 32 vCPUs (AMD EPYC).", "LAK bands of the undoped cell in VASP (40 atoms): 787 s on 16 vCPUs (AMD EPYC).", "HSE06 bands of the doped cell in VASP (40 atoms): 3,631 s on 32 vCPUs (AMD EPYC).", "HSE06 bands of the undoped cell in VASP (40 atoms): 1,181 s on 32 vCPUs (AMD EPYC)."]}